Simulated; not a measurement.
{"formula": "KGdW2O8", "space_group": "C2/c", "property": "band gap", "method": {"name": "HSE06, without phonons or spin–orbit coupling, but for the values that name the coupling", "program": "dft"}, "notes": ["HSE06's band edges were sought on its k-mesh, at points where the ground state's bands lie at or near their edges, and where its own levels pointed to a narrower gap. So a place that symmetry doesn't fix is usually taken from those bands, and is only rough.", "That is with the moments along c, and is only an estimate, since a magnet's band edges may be other states in the two methods.", "Coordinates of k are in the reciprocal axes of the conventional cell.", "The remaining notes are on the crystal's structure and ground state.", "r²SCAN can choose the wrong magnetic order, or give one to a crystal that really has none."], "caution": "The crystal's structure or ground state is in some doubt; see the notes after the results.", "structure": {"cell": {"a": 10.718, "b": 10.46, "c": 7.593, "beta": 130.83}, "sites": [["K", "4e", 0, 0.2009, 0.25], ["Gd", "4e", 0, 0.7725, 0.25], ["W", "8f", 0.1954, 0.4993, 0.2361], ["O", "8f", 0.0241, 0.3928, 0.9729], ["O", "8f", 0.1274, 0.0796, 0.6875], ["O", "8f", 0.1904, 0.4256, 0.4428], ["O", "8f", 0.2277, 0.1568, 0.1293]], "relaxed_in": "r²SCAN", "starting_structure": "a measured one from the Crystallography Open Database"}, "values": {"band_gap_eV": 5.23, "gap_type": "indirect, but nearly direct", "valence_top_at": "zone-boundary point k = (0, 1, 0)", "conduction_bottom_at": "near k = (0, 0.56, 0)", "least_direct_gap_eV": 5.24, "least_direct_gap_at": "near k = (0, 0.56, 0)", "band_gap_with_spin_orbit_eV": 5.2}, "measured": ["Measured: band gap 4.05 eV.", "Measured: band gap 4.3 eV (single crystal)."], "ground_state": {"method": "r²SCAN", "program": "dft", "energy_above_hull_meV_per_atom": 0, "band_gap_eV": 4.15, "band_gap_with_spin_orbit_eV": 4.12, "magnetic_order": "antiferromagnetic", "kind_of_order_is_decided_in_this_method": false}, "notes_on_the_results": {"notes": ["At their nearest, the two edges' k-points lie 0.27 Å⁻¹ apart.", "The gap with spin–orbit coupling is HSE06's, less the 0.03 eV that the coupling takes from the gap in r²SCAN on this structure.", "The remaining notes are on the crystal's structure and ground state.", "The magnetic order is undecided, since the lowest states are too close to rank with confidence.", "The gap depends on the order: in r²SCAN and on the same k-points, another state, with a net moment of 7.0 μB per formula unit, has a gap that is 0.06 eV narrower."], "on_the_method": {"known_error": "In our tests on 35 oxides of early transition metals to which it gave over 4 eV, HSE06's gap was always wider than the measured one, mostly an edge of absorption, by 1.0 eV on average."}}, "run_times": {"this_property": ["HSE06 single point with band energies (24 atoms, 16 k-points, bands at 5 k-points, spin-polarised): 3.6 min on 16 vCPUs (AMD EPYC)."]}}